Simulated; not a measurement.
{"formula": "K2NbF7", "space_group": "P2_1/c", "property": "spin–orbit splittings at the band edges", "method": {"name": "r²SCAN with spin–orbit coupling", "program": "dft", "known_error": "In our tests on 11 semiconductors with no atom heavier than tellurium, r²SCAN's split-off energies were typically 5% under the measured ones (in Carrier and Wei, arXiv:cond-mat/0403409), while its gaps are usually too narrow, and its spin splittings have had only one test against measurement (Sakano et al., arXiv:1205.3005)."}, "notes": ["The bands, and so the gap, were made self-consistent with spin–orbit coupling, with no atom moved.", "The crystal has an inversion, which with time reversal keeps every level twofold, so no band's spins are split.", "Coordinates of k are in the reciprocal axes of the conventional cell.", "The remaining notes are on the crystal's structure and ground state.", "The gap of a halide in r²SCAN is typically 25 to 35% too narrow, by our tests."], "structure": {"cell": {"a": 5.774, "b": 12.659, "c": 8.507, "beta": 90.07}, "sites": [["K", "4e", 0.237, 0.2173, 0.4451], ["K", "4e", 0.2378, 0.5599, 0.3204], ["Nb", "4e", 0.2735, 0.6289, 0.7799], ["F", "4e", 0.0433, 0.6075, 0.6111], ["F", "4e", 0.0439, 0.7442, 0.8018], ["F", "4e", 0.1934, 0.6253, 0.0009], ["F", "4e", 0.2077, 0.0216, 0.2914], ["F", "4e", 0.4348, 0.0767, 0.6303], ["F", "4e", 0.4641, 0.7424, 0.2933], ["F", "4e", 0.4662, 0.6099, 0.5914]], "relaxed_in": "r²SCAN", "starting_structure": "a calculated one from the Materials Project"}, "values": {"r²SCAN_gap_without_the_coupling_eV": 5.44, "r²SCAN_gap_with_the_coupling_eV": 5.43, "valence_top_at": "zone-boundary point k = (0.5, 0, 0)", "conduction_bottom_at": "near k = (0.33, 0, 0.33)", "valence_spin_splitting_meV": 0, "valence_spin_splitting_coefficient_α_eV_Å": 0, "conduction_spin_splitting_meV": 0, "conduction_spin_splitting_coefficient_α_eV_Å": 0}, "ground_state": {"method": "r²SCAN", "program": "dft", "energy_above_hull_meV_per_atom": 0, "magnetic_order": "none"}, "notes_on_the_results": {"notes": ["Without the coupling, neither edge is a threefold level that lies clear of the other bands, so no split-off energy is given."]}, "run_times": {"this_property": ["r²SCAN+SOC single point with band energies (40 atoms, 16 k-points, with a search for the band edges over many further k-points): 46 s on 16 vCPUs (AMD EPYC)."]}}